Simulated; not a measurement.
{"formula": "NdBi2O4Br", "space_group": "P4/mmm", "property": "doping limits", "method": {"name": "r²SCAN supercells of the charged native defects, at one k-point, corrected for their size, and set against HSE06's band edges", "program": "VASP 6.6.1, with our DFT code for the band edges and the permittivity, and pydefect 0.10.1 for the correction", "known_error": "Where two crystals' limits differed by 0.75 eV or more, the one with the lower value had reached the higher measured carrier density in 26 of 26 p-type pairs, mostly against three oxides, and 36 of 47 n-type ones, and in wide gaps the limits can be too hopeful by 0.7 eV or more."}, "notes": ["The limits are from vacancies of Nd, Bi, O and Br; interstitial Nd, Bi, O and Br; the antisites O on Nd, O on Bi, Br on O, Br on Nd, Br on Bi, Nd on O, Nd on Br, Bi on O, Bi on Br, Bi on Nd and O on Br. Net charges are in brackets, with any spin. With its electrons paired, each is taken at its usual charges, or, if it has none, at growing charges of both signs, up to one that is too great for it, and beyond 4 only as far as its ions' full charges lead. Unpaired electrons are tried where one of those states has a level for them. A listed state needn't be the defect's stable one anywhere in the gap, and at a high charge may include carriers that the host traps beside it. The supercell has 64 atoms, and its images lie 11.2 Å apart. There, at one mean-value k-point, away from Γ, VASP relaxed 125 defect structures with PBEsol, and then, with r²SCAN, each defect's best at each charge that it held. A relaxation stops, often at its first step in the second functional, once it is predicted to gain under 4 meV more in the first or 8 meV in the second, and that gain is counted. One that runs out of steps may have up to 50 meV left. The size correction (after Kumagai and Oba) uses a static permittivity of 15 to 35 by axis.", "A limit is the Fermi level at which the first of these native defects costs nothing, and says nothing of whether a dopant dissolves or is shallow. The growth may be as rich in Br as the element is at 0 K, and isn't limited by the hot gas.", "The remaining notes are on the crystal's structure and ground state.", "Nd is calculated as trivalent, with its 4f electrons held in the core, so their moment and levels are left out. Its PAW file is pslibrary's, regenerated with an added f projector that was set by agreement with VASP.", "The gap in r²SCAN is typically 20 to 30% too narrow, by our tests.", "With spin–orbit coupling a gap in r²SCAN is usually too narrow, so it needn't be nearer the real one than the gap without.", "The ground state's values with spin–orbit coupling are our DFT code's without it, plus the changes that VASP finds in r²SCAN, since our DFT code can't add it with our PAW files that hold 4f electrons in the core."], "caution": "The crystal's structure or ground state is in some doubt; see the notes after the results.", "structure": {"cell": {"a": 3.945, "c": 9.344}, "sites": [["Nd", "1a", 0, 0, 0], ["Bi", "2h", 0.5, 0.5, 0.272], ["O", "4i", 0, 0.5, 0.1571], ["Br", "1b", 0, 0, 0.5]], "relaxed_in": "r²SCAN", "starting_structure": "a measured one from the Crystallography Open Database"}, "values": {"host_band_gap_eV": 2.14, "p_type_limit_above_valence_band_eV": 0.8, "n_type_limit_below_conduction_band_eV": -0.44, "growth_for_these_limits": "the best for each doping"}, "ground_state": {"method": "r²SCAN", "program": "our DFT code", "energy_above_hull_meV_per_atom": 0, "magnetic_order_without_4f_moments": "none"}, "notes_on_the_results": {"notes": ["Aligned by the mean electrostatic potential, HSE06's valence-band top lies 0.41 eV below r²SCAN's, and its conduction-band bottom 0.12 eV above r²SCAN's, whose gap is 1.61 eV with the supercell's settings. These values leave out spin–orbit coupling, which narrows the ground state's gap by 0.17 eV. The 4f electrons of Nd are held in the core, so any band edge, level or trapping that they would bring is left out. The chemical potentials are bounded by the crystal's competing phases, calculated in our DFT code with r²SCAN at 0 K, and by O₂ at 1000 K and 1 bar, with free energies from CODATA and the NIST-JANAF tables. Any lower form of its own formula is ignored.", "p-type limit: 0.80 eV, counted from the valence-band top into the gap. With the Fermi level there, the O vacancy (2+) costs nothing. This is in the growth that favours p-type doping most, with chemical potentials, counted from the elements at 0 K, of −7.44 eV for Nd, −2.04 eV for Bi, −1.10 eV for O and −0.97 eV for Br, in equilibrium with O₂ gas at 1000 K and 1 bar, solid NdOBr from the Materials Project and solid Nd₃O₄Br (structure by analogy).", "In that growth, with the Fermi level at the valence-band top, the formation energies, in the order in which the donors would pin it, are −1.59 eV for the O vacancy (2+), −0.56 eV for the Br vacancy (+), −0.73 eV for Nd on O (5+), −0.40 eV for Bi on O (5+), −0.14 eV for Bi on Nd (2+), −0.07 eV for Nd on Br (4+), 0.73 eV for Bi on O (4+, spin 1/2), 0.90 eV for Bi on Br (4+), 1.34 eV for Nd on O (4+, spin 1/2), 0.45 eV for Bi on Nd (+, spin 1/2), 1.53 eV for Bi on Br (3+, spin 1/2), 2.58 eV for interstitial Bi (5+), 2.73 eV for interstitial Bi (4+, spin 1/2), 2.11 eV for Bi on O (3+), 1.73 eV for Br on O (2+, spin 1/2), 2.80 eV for interstitial Nd (3+), 2.86 eV for interstitial Bi (3+), 3.49 eV for Nd on O (3+), 2.55 eV for Br on Bi (2+), 2.90 eV for Bi on Br (2+, spin 1), 1.81 eV for Br on O (+), 6.32 eV for O on Bi (3+), 4.29 eV for Bi on O (2+, spin 1/2), 4.49 eV for Nd on Br (2+), 4.75 eV for Br on Nd (2+), 2.56 eV for interstitial Br (+), 8.81 eV for O on Nd (3+), 3.44 eV for Br on Bi (+, spin 1/2), 3.50 eV for Bi on Br (+, spin 3/2), 5.14 eV for O on Bi (+), 6.25 eV for Bi on O (+) and 7.28 eV for O on Nd (+, spin 1). Where a defect costs more at a greater charge, by these energies it never takes that charge with the Fermi level in the gap. For Nd on O (+) there is only a rough estimate from PBEsol, by which it would pin the Fermi level later. Around the O vacancy (2+), its 2 nearest Bi (at first 2.25 Å away) move about 0.35 Å outwards, and its 2 nearest Nd (at first 2.46 Å away) move about 0.15 Å outwards.", "n-type limit: −0.44 eV, counted from the conduction-band bottom into the gap, and so inside the band. Only with the Fermi level there would interstitial O (2−) cost nothing. This is in the growth that favours n-type doping most, with chemical potentials, counted from the elements at 0 K, of −5.39 eV for Nd, 0.00 eV for Bi, −2.46 eV for O and −1.66 eV for Br, in equilibrium with elemental Bi, solid NdOBr from the Materials Project and solid Nd₃O₄Br (structure by analogy).", "In that growth, with the Fermi level at the conduction-band bottom, the formation energies, in the order in which the acceptors would pin it, are 0.87 eV for interstitial O (2−), 4.17 eV for O on Bi (5−), 2.61 eV for the Bi vacancy (3−), 2.10 eV for Bi on Br (2−), 5.08 eV for O on Bi (4−, spin 1/2), 5.16 eV for Br on Bi (4−), 4.77 eV for the Nd vacancy (3−), 5.58 eV for Br on Bi (3−, spin 1/2), 1.89 eV for O on Br (−), 2.15 eV for Bi on Br (−, spin 1/2), 8.82 eV for Br on Nd (4−), 6.65 eV for O on Bi (3−), 4.60 eV for the Bi vacancy (2−, spin 1/2), 5.10 eV for Br on Bi (2−), 2.85 eV for interstitial O (−, spin 1/2), 8.80 eV for Br on Nd (3−, spin 1/2), 8.82 eV for O on Nd (3−), 6.68 eV for the Nd vacancy (2−, spin 1/2), 6.79 eV for O on Bi (2−, spin 1/2), 3.91 eV for interstitial Br (−), 8.08 eV for Br on Nd (2−), 9.20 eV for O on Nd (2−, spin 1/2), 7.58 eV for O on Bi (−), 9.07 eV for Br on Nd (−, spin 1/2) and 9.84 eV for O on Nd (−). Where a defect costs more at a greater charge, by these energies it never takes that charge with the Fermi level in the gap. Interstitial O (2−) has 2 Bi at 2.26 Å, 8 O at 2.59 to 2.63 Å and 4 Nd at 2.67 to 2.74 Å.", "O on Nd (2+), O on Nd (4+), O on Bi (2+), Br on Nd (4+), Br on Nd (3+), Br on Bi (4+), Br on Bi (3+) and Br on Bi (−) are left out, since each doesn't hold that charge here, and takes electrons from the valence band or from distant atoms. Nd on Br (3+), the Br vacancy (−), O on Nd (5−), O on Nd (4−), Nd on O (−), Nd on Br (2−), Nd on Br (−), Bi on O (−), Bi on Br (4−) and Bi on Br (3−) are left out, since each doesn't hold that charge here, and gives electrons to the conduction band or to distant atoms. Whether a defect holds a charge was tested only in PBEsol or r²SCAN, so a state that is left out might be held with the Fermi level between r²SCAN's band edge and HSE06's. The n-type limit lies beyond r²SCAN's own band edge, so such a state could pin the Fermi level sooner. A hole or an electron in a wide orbital that is made of a band's own states is taken to move with that band's edge from r²SCAN to HSE06. The formation energies above include that change, which is 1.62 eV for O on Nd (3+), 1.62 eV for O on Bi (3+), 0.41 eV for the Nd vacancy (2−, spin 1/2), 0.41 eV for the Bi vacancy (2−, spin 1/2) and 0.41 eV for interstitial O (−, spin 1/2).", "The remaining notes are on the crystal's structure and ground state.", "The ground state's band edges weren't searched for again with spin–orbit coupling, so its gap with that may be too wide."]}, "run_times": {"this_property": ["Our DFT code, r²SCAN single point, 2 runs (8 atoms): 5 s (64 k-points) and 6 s (256 k-points) on 4 vCPUs (Intel Xeon).", "Our DFT code, HSE06 single point with band energies (8 atoms, 64 k-points, bands at 1 k-point): 20 s on 16 vCPUs (Intel Xeon).", "Our DFT code, r²SCAN single point with band energies (8 atoms, 128 k-points, bands at 4 k-points): 5 s on 4 vCPUs (AMD EPYC).", "Our DFT code, r²SCAN DFPT Γ-point phonons, permittivity and Born charges with their ground state (8 atoms, 100 k-points, 400-point k-mesh for the field's response in a reduced basis, 1,176-point k-mesh for the sum of the electric susceptibility): 61 s on 16 vCPUs (AMD EPYC).", "pydefect, finite-size charge corrections, 186 runs: 2 to 5 s each on 4 vCPUs, summing to 7.9 min.", "Its runs, timed or not, include those on the perfect crystal, and any on an element, but not those behind its hull of competing phases."]}}